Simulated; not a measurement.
{"formula": "Ba2Ag5Au12", "space_group": "R-3m", "property": "orbital make-up of the electronic states", "method": {"name": "r²SCAN, with Löwdin's projections of the states", "program": "our DFT code", "known_error": "In our tests on 61 crystals, our DFT code and VASP agreed within 0.05 eV on a centre and 1 point on a share nine times in ten, but another choice of orbitals often changes a share by 10 to 60% of itself, and typically moves a centre by 0.1 eV, or by 0.3 for an early metal's d and 0.7 for a metal's p."}, "notes": ["Our DFT code projects the states on free atoms' orbitals, made orthogonal by Löwdin's method, and our own script averages over energy, so counts and shares are approximate.", "A shell's centre is the mean energy of the middle 80% of its filled states, over all its element's atoms, and its marks are the means around their 10% and 90% points. Its count includes its share of the bonds, so a formally empty shell has one too.", "Energies are from the Fermi level, and states are counted down to −12 eV, or −17 for Ba 5p. A shell may have gaps between its marks, so its centre is a mean and needn't be a level. Weight in a distant band can pull a mark far out, and the centre too.", "Densities of states are of both spins, and are converged to about 5%, except beside narrow peaks and in dips. Those at the Fermi level are averaged over about 0.1 eV, so beside a steep edge they take in its tail.", "The empty d shell of Ba is projected on for the shares, and not for the counts.", "The d shell of Ba is wide enough to take in part of the neighbours' states, so its weight at the Fermi level can be too high.", "These states are calculated without spin–orbit coupling, which would split Au 5d and Ba 5p."], "caution": "Some of these results are doubtful; see the notes after them.", "values": {"filled_shells": {"Ba 5p": {"electrons_per_atom": 6.0, "centre_eV": -13.71, "lower_mark_eV": -13.8, "upper_mark_eV": -13.2}, "Ag 4d": {"electrons_per_atom": 9.9, "centre_eV": -4.78, "lower_mark_eV": -6.3, "upper_mark_eV": -3.2}, "Au 5d": {"electrons_per_atom": 9.8, "centre_eV": -4.35, "lower_mark_eV": -6.1, "upper_mark_eV": -2.8}}, "states_at_the_fermi_level_per_eV_per_atom": 0.22, "mean_states_per_eV_per_atom_in_ranges_from_the_fermi_level": {"−1.5 to 0 eV": 0.25, "−0.3 to 0 eV": 0.26, "0 to 0.3 eV": 0.28, "0 to 1.5 eV": 0.37}, "shares_at_the_fermi_level_percent": {"Au 5d": 17, "Ba 5d": 15, "Ag 4d": 4, "the rest": 64}, "states_at_the_fermi_level_per_eV_per_atom_of_its_element": {"Ba 5d": 0.31, "Ag 4d": 0.033, "Au 5d": 0.061}}, "structure": {"cell": {"a": 9.737, "c": 14.16}, "sites": [["Ba", "6c", 0, 0, 0.3452], ["Ag", "6c", 0, 0, 0.0969], ["Ag", "9d", 0.5, 0, 0.5], ["Au", "18f", 0.3014, 0, 0], ["Au", "18h", 0.1652, 0.8348, 0.1784]], "relaxed_in": "r²SCAN", "starting_structure": "a calculated one from the Alexandria database"}, "ground_state": {"method": "r²SCAN", "program": "our DFT code", "energy_above_hull_meV_per_atom": 22, "magnetic_order": "none"}, "notes_on_the_results": {"notes": ["Within 1.5 eV of the Fermi level the density of states, per eV and atom and averaged over about 0.1 eV, is highest (0.47) at +1.05 eV. Within 1.5 eV of the Fermi level it is lowest (0.22) at −0.05 eV.", "The rest of the states lies in shells that aren't named, such as most elements' outer s, or in no orbital, as between the atoms. At the Fermi level it is so large that the named shells are a poor description. Most metals' empty p shells aren't projected on, so their neighbours' counts and shares take in part of that weight."]}, "run_times": {"this_property": ["Our DFT code, r²SCAN single point with density of states, 2 runs (19 atoms, 5×5×5 k-mesh, 9×9×9 k-mesh for the density of states): 51 to 59 s each on 16 vCPUs (Intel Xeon).", "Of these, the runs added for the analysis of the shells (methods run: r²SCAN) used 14 vCPU-minutes.", "Of these, the runs added for the analysis of the Fermi level (methods run: r²SCAN) used 16 vCPU-minutes.", "A calculation may also rest on runs that weren't added for it."]}}